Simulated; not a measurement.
{"formula": "KW3Cl9", "space_group": "P-31m", "property": "altermagnetism and spin splitting", "method": {"name": "r²SCAN+U (U = 3 eV on W)", "program": "dft", "known_error": "Its classing of a given order agreed with a second analysis for all 137 antiferromagnets in our tests, and r²SCAN overstated the largest splitting by 40% in the one metal that we set against photoemission (Yang et al., arXiv:2405.12575)."}, "notes": ["These values belong to the calculated collinear order, which may well not be the real one, and another order would have others.", "A mean splitting is over a k-mesh with points where symmetry allows no splitting, which in our tests made it typically 5% too low, and can hide most of a small one.", "The remaining notes are on the crystal's structure and ground state.", "The gap in r²SCAN+U may be too narrow, but a U on Mo or W can also open a gap in a crystal that is really a metal.", "The magnetic orders were compared without spin–orbit coupling, which is strong on W, and can change which is lowest.", "r²SCAN+U can choose the wrong magnetic order, or give one to a crystal that really has none."], "caution": "The crystal's structure or ground state is in some doubt; see the notes after the results.", "values": {"is_altermagnet": true, "largest_spin_moment_within_a_sphere_μB": 1.59, "wave_type": "d", "mean_splitting_in_the_top_1_eV_of_filled_states_eV": 0.016, "mean_splitting_in_the_bottom_1_eV_of_empty_states_eV": 0.01, "largest_splitting_in_those_filled_states_eV": 0.096, "is_clearly_below_other_sorts_of_order": false, "best_other_order_less_best_altermagnet_meV_per_magnetic_atom": -0.2}, "structure": {"cell": {"a": 9.466, "c": 8.687}, "sites": [["K", "2c", "1/3", "2/3", 0], ["W", "6k", 0.1908, 0, 0.3531], ["Cl", "6j", 0.2091, 0.7909, 0.5], ["Cl", "6k", 0.2091, 0, 0.8229], ["Cl", "6k", 0.4004, 0, 0.191]], "relaxed_in": "r²SCAN+U (U = 3 eV on W)", "starting_structure": "a measured one from the Crystallography Open Database"}, "ground_state": {"method": "r²SCAN+U", "program": "dft", "energy_above_hull_meV_per_atom": 140, "magnetic_order": "antiferromagnetic"}, "notes_on_the_results": {"notes": ["In the calculated order, spins are opposed in 2/3 of the W–W pairs at 3.13 Å and in 1/3 at 4.42 Å. The real crystal's pattern can be another.", "It is an altermagnet, of d-wave type. No translation or inversion takes one spin's atoms to the other's, but a twofold rotation does. So the two spins' bands are split, with a sign that changes across two surfaces through Γ. Of the orders that were searched, the best that isn't an altermagnet lies 30 meV per W higher. That compares the best order of each sort on the structure and k-points of the search's rougher runs, and so leaves out what each gains by relaxing. The two oppose about the same shares of the near pairs of spins, so a list of orders by those shares may show them as one. An order that alternates from cell to cell is no altermagnet. For each of the 5 distinct ways to double the cell, the one that is most like this order was also run, with no atom moved from this order's own relaxed structure. The lowest of those, which alternates across the (100) planes, lies within 0.5 meV per W of it, which is too close to rank. The energy that is given for the best other order counts the lowest of the doubled cells too.", "The splittings leave out spin–orbit coupling, and are between each band and the same band of the other spin at its k-point. The largest splitting found in the top 1 eV of the filled states is 0.096 eV, between −0.61 and −0.51 eV from the valence top, at L. Bands are paired in order of energy, which understates a splitting where they cross. Spin–orbit coupling can quench or turn the moments of W, so the real order is unsure.", "The remaining notes are on the crystal's structure and ground state.", "Its volume ends 6% larger than in the measured structure from which it began, which is beyond the usual error.", "An estimate puts this formula's other structure higher. It rests on a stored DFT result in the DFT code's r²SCAN+U.", "The lowest calculated mixture of competing phases rests on the fitted energy of W, with which that metal's compounds are usually off by 0.1 eV for each of its atoms, and seldom by over 0.3. Alloys and other metal-rich compounds of W are left out in r²SCAN+U, and one of them might lower the mixture.", "In its magnetic order, a distortion shifts atoms by up to 0.09 Å, which is averaged out in the structure that is given.", "A U works against bonds between atoms of Mo or W, and favours moments in their place: in our tests with r²SCAN, it removed the pairs of MoO₂'s measured structure, and took the real La₂Mo₂O₇ from 9 to 67 meV per atom above the hull. Here such atoms have moments and lie near enough to bond, so those moments, the structure and any gap may be false, and the crystal may seem more stable than it is."]}, "run_times": {"this_property": ["r²SCAN+U single point, 6 runs (spin-polarised): from 52 s (26 atoms, 48 k-points) to 2.1 min (52 atoms, 24 k-points) on 16 vCPUs (AMD EPYC), summing to 9.2 min."]}}